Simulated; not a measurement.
{"material": "amorphous SiO₂/largely crystalline HfO₂ with an oxide layer of 50% Ge and 50% Rb, at 3.6×10¹⁴ cations/cm²", "family": "thinner and thicker dipole layers between amorphous silica and largely crystalline hafnia", "design": {"dopant": "Rb", "codopant": "Ge", "share": 50, "cations": 4}, "added_cations_1e14_per_cm2": {"Ge": 1.81, "Rb": 1.81}, "method": "Learned potentials made this structure. NEP89 quenched the two films, and PET-MAD relaxed them, and then, with every mass set to 25 u, melted the middle of the stack at 5000 K, held it at 3200 K for 4.5 ps, cooled it to 1400 K in 9 ps and then to 100 K, and relaxed it. r²SCAN at 500 eV (PAW, Γ point, dipole correction) then relaxed it for up to 12 steps, towards 0.12 eV/Å. Atoms tagged 0 stayed where the potentials put them, and those tagged 2 moved as one body. The undoped stacks' and crystalline oxides' values were calculated beforehand in the DFT code, with the same PAW files. A threshold shift is the vacuum step of a blank, which is the same stack with a layer of HfO₂, less this stack's. The blank's layer has as many cations as this one. What HSE06 adds to the blank is taken from a blank with eight. No cell was tested for whether bonds still join the silica to the hafnia.", "check_against_measurements": "At this dose the method failed its check. With La, Al and Y, mean shifts from the blank were 0.165 V off, where predicting no shift gives 0.166, though the three came out in the measured order. From the stack with no layer, which wasn't the check's zero, they were 0.05 V off. The measured values were interpolated or scaled from other doses, and the other elements and quantities are unchecked at this one. No measured shift was compared for Ge. No measured shift was compared for Rb.", "limits": "There is no silicon channel, gate metal or fixed charge, and the layer was put at the interface by hand. The potentials have no explicit long-range electrostatics. PET-MAD's energies favour large dipoles more than r²SCAN's do, so it probably exaggerates differences between layers. The slab's free faces can set its gap. The melt's height is fixed by an assumed volume for each oxide, which the added thickness mostly repeats.", "note": "This is one small glass. Its step scatters from glass to glass by 0.6 to 1.2 V, depending on the layer, so only the mean of many is a prediction. A state's shares are as the DFT code divides it among the atoms, and another division would give other shares.", "zero_of_the_shifts": "The blank only adds HfO₂ to HfO₂, which should shift nothing, yet its vacuum step lies 0.21 ± 0.05 V from that of the stack with no layer, for an unknown cause. So the zero of these shifts is unsure by about that much, and those from the blank were mostly more negative than the measured ones.", "threshold_shift_of_all_cells_V": {"mean": -0.811, "standard_error": 0.086, "cells": 125, "mean_from_the_stack_with_no_layer": -0.596}, "r2SCAN": {"vacuum_step_hafnia_less_silica_eV": 0.464, "slab_gap_eV": 3.468, "highest_filled_state_shares": {"O": 0.95, "Si": 0.0, "Hf": 0.05, "Rb": 0.0, "Ge": 0.0}, "lowest_empty_state_shares": {"O": 0.69, "Si": 0.25, "Hf": 0.01, "Rb": 0.02, "Ge": 0.03}, "threshold_shift_V": -2.316, "largest_force_left_eV_per_angstrom": 0.109, "dopants": {"Ge": {"effective_coordination_number": 3.95, "oxygen_bond_angstrom": 1.752, "share_of_its_oxygens_on_Si": 0.29, "share_of_its_oxygens_on_Hf": 0.57}, "Rb": {"effective_coordination_number": 5.33, "oxygen_bond_angstrom": 2.971, "share_of_its_oxygens_on_Si": 0.33, "share_of_its_oxygens_on_Hf": 0.67}}, "Si_O_Si_bridges": 47, "oxygens_on_one_Si": 2, "O_O_bonds": 0}, "structure_from_the_learned_potentials": {"cell_angstrom": [10.5, 10.5, 28.0], "elements": "O O O O Si O Si O O O O O Si O O Si Si Si O Si Si O O O Si O Si O O Si O O O Si O O O O O Si Si O O Si O O O O O Si Si O O O O O O Si Si O Si O O O Si Si O O Si O O Si O O Hf Hf O O O O O O O O O Hf Hf O Hf O Hf Hf Hf Hf O O Hf O Hf O O O O O O O O Hf Hf O Hf Hf Hf O O O Hf O O O O O O Hf O Hf O O O O O O Hf Hf O O O Hf O O O O Hf Hf O Rb Ge O O Ge Rb O O", "tags": "101100001101111010111001000011101101111100010001011101000000111001010010112112121122211212111222212212111212222211222221211211111212212111122212111111111", "positions_angstrom": [[2.35, 7.092, 10.266], [8.443, 6.073, 7.807], [6.41, 4.858, 12.285], [5.152, 0.02, 12.083], [9.724, 2.888, 8.289], [2.887, 0.908, 7.993], [4.263, 3.494, 6.961], [10.034, 6.24, 5.797], [0.92, 9.288, 10.004], [2.49, 0.62, 12.839], [4.219, 4.968, 6.294], [9.988, 6.561, 10.149], [3.575, 1.756, 9.23], [4.795, 5.809, 10.305], [1.008, 5.41, 12.194], [7.697, 0.242, 5.818], [1.601, 1.562, 11.788], [8.454, 5.959, 6.174], [7.497, 1.121, 11.34], [2.239, 4.46, 11.751], [4.978, 5.594, 11.9], [3.634, 6.554, 8.156], [2.22, 6.694, 5.992], [10.437, 1.299, 11.686], [1.938, 1.7, 6.907], [7.77, 4.581, 5.584], [6.352, 8.117, 6.078], [4.83, 7.526, 5.934], [7.807, 5.143, 10.132], [6.078, 0.439, 10.771], [8.646, 3.338, 11.886], [3.028, 2.708, 6.205], [8.915, 8.851, 9.029], [9.058, 5.605, 9.204], [8.655, 2.882, 7.101], [9.162, 1.998, 9.53], [4.879, 7.053, 12.54], [3.713, 4.7, 12.422], [2.426, 1.602, 10.383], [8.958, 1.901, 11.131], [7.491, 9.409, 8.461], [9.236, 10.458, 5.375], [0.541, 7.594, 7.892], [1.717, 8.33, 11.024], [6.641, 9.567, 5.346], [3.904, 3.24, 8.553], [10.012, 4.357, 8.923], [6.597, 9.769, 9.784], [6.643, 8.289, 7.661], [3.324, 5.982, 9.63], [7.938, 4.804, 11.707], [3.002, 9.045, 11.61], [7.672, 0.173, 7.452], [0.552, 7.862, 12.106], [0.144, 10.117, 7.66], [0.609, 8.67, 5.491], [5.844, 3.1, 6.79], [0.024, 8.908, 8.74], [0.727, 7.261, 6.292], [7.322, 1.73, 5.266], [10.347, 6.421, 11.743], [1.732, 3.059, 12.34], [2.473, 4.653, 10.139], [1.306, 0.767, 5.735], [0.179, 10.134, 6.029], [3.719, 9.986, 12.692], [0.671, 2.4, 7.708], [10.241, 7.244, 17.147], [3.73, 6.478, 6.558], [7.495, 7.1, 5.532], [5.023, 1.317, 9.862], [7.357, 3.101, 6.173], [7.824, 3.634, 17.019], [2.288, 2.058, 18.874], [7.419, 7.267, 22.306], [1.208, 3.845, 18.557], [3.945, 9.102, 14.07], [8.567, 2.017, 22.734], [10.28, 2.001, 19.097], [8.893, 3.768, 20.921], [7.536, 2.038, 18.946], [7.713, 7.361, 17.024], [3.316, 5.513, 22.731], [0.919, 3.764, 20.728], [0.88, 9.016, 22.686], [1.166, 0.29, 18.599], [9.01, 2.015, 17.541], [8.568, 9.015, 22.734], [6.402, 3.79, 18.556], [6.167, 3.769, 20.721], [3.749, 9.105, 17.517], [3.731, 2.058, 17.476], [1.147, 7.294, 18.567], [7.419, 3.767, 22.307], [3.322, 9.02, 22.73], [6.126, 9.018, 22.675], [4.758, 9.019, 21.2], [7.55, 5.524, 18.706], [10.01, 9.017, 21.212], [3.321, 2.017, 22.73], [8.52, 5.738, 15.232], [3.638, 3.767, 20.913], [2.306, 9.069, 18.919], [6.459, 7.907, 14.477], [5.035, 7.45, 17.148], [3.643, 7.268, 20.921], [7.83, 0.379, 17.05], [4.758, 2.019, 21.2], [7.422, 0.266, 22.307], [0.877, 2.018, 22.688], [10.01, 2.018, 21.213], [2.172, 3.766, 22.31], [6.43, 0.296, 18.588], [5.017, 9.071, 19.105], [8.891, 7.27, 20.915], [6.122, 5.518, 22.678], [2.172, 7.267, 22.311], [6.169, 7.266, 20.719], [0.921, 7.27, 20.727], [10.299, 5.489, 19.046], [3.642, 0.27, 20.914], [10.314, 0.316, 17.083], [2.623, 3.773, 16.985], [2.176, 0.266, 22.312], [10.283, 9.065, 19.03], [6.384, 7.292, 18.61], [4.111, 6.128, 15.099], [2.57, 0.307, 17.024], [4.999, 2.063, 19.063], [0.874, 5.521, 22.679], [7.532, 9.05, 18.806], [8.564, 5.52, 22.73], [4.755, 5.516, 21.202], [9.034, 5.431, 17.283], [6.126, 2.02, 22.674], [5.083, 3.726, 17.015], [2.544, 7.452, 16.989], [3.772, 5.626, 17.173], [2.314, 5.588, 18.676], [8.894, 0.267, 20.921], [0.92, 0.266, 20.731], [6.169, 0.266, 20.721], [9.013, 9.135, 17.348], [10.006, 5.52, 21.206], [8.926, 5.932, 12.388], [6.488, 3.257, 14.671], [7.931, 7.372, 15.23], [10.296, 3.736, 17.106], [8.962, 8.765, 15.255], [4.794, 7.462, 14.249], [1.1, 8.834, 14.857], [5.036, 0.327, 17.118], [5.005, 5.54, 18.946]]}, "structure_after_r2SCAN": {"cell_angstrom": [10.5, 10.5, 28.0], "elements": "O O O O Si O Si O O O O O Si O O Si Si Si O Si Si O O O Si O Si O O Si O O O Si O O O O O Si Si O O Si O O O O O Si Si O O O O O O Si Si O Si O O O Si Si O O Si O O Si O O Hf Hf O O O O O O O O O Hf Hf O Hf O Hf Hf Hf Hf O O Hf O Hf O O O O O O O O Hf Hf O Hf Hf Hf O O O Hf O O O O O O Hf O Hf O O O O O O Hf Hf O O O Hf O O O O Hf Hf O Rb Ge O O Ge Rb O O", "tags": "101100001101111010111001000011101101111100010001011101000000111001010010112112121122211212111222212212111212222211222221211211111212212111122212111111111", "positions_angstrom": [[2.272, 7.267, 10.207], [8.443, 6.073, 7.807], [6.352, 5.056, 12.324], [5.084, 0.11, 11.948], [9.724, 2.888, 8.289], [2.887, 0.908, 7.993], [4.263, 3.494, 6.961], [10.034, 6.24, 5.797], [0.862, 9.376, 10.022], [2.436, 0.8, 12.757], [4.219, 4.968, 6.294], [9.951, 6.591, 10.147], [3.576, 1.776, 9.214], [4.797, 6.367, 10.536], [0.959, 5.485, 12.144], [7.697, 0.242, 5.818], [1.607, 1.794, 11.757], [8.454, 5.959, 6.174], [7.489, 1.178, 11.296], [2.338, 4.71, 11.83], [5.02, 6.042, 12.125], [3.634, 6.554, 8.156], [2.22, 6.694, 5.992], [10.451, 1.578, 11.691], [1.938, 1.7, 6.907], [7.77, 4.581, 5.584], [6.352, 8.117, 6.078], [4.83, 7.526, 5.934], [7.763, 5.202, 10.122], [6.088, 0.496, 10.716], [8.534, 3.432, 11.863], [3.028, 2.708, 6.205], [8.912, 8.834, 8.999], [9.045, 5.608, 9.214], [8.655, 2.882, 7.101], [9.14, 2.027, 9.526], [5.24, 7.399, 12.928], [3.669, 5.246, 12.621], [2.407, 1.726, 10.337], [8.919, 2.012, 11.134], [7.491, 9.409, 8.461], [9.236, 10.458, 5.375], [0.541, 7.594, 7.892], [1.643, 8.436, 11.081], [6.641, 9.567, 5.346], [3.904, 3.24, 8.553], [10.012, 4.357, 8.923], [6.614, 9.791, 9.775], [6.643, 8.289, 7.661], [3.395, 6.229, 9.716], [7.852, 4.908, 11.712], [2.913, 9.066, 11.792], [7.672, 0.173, 7.452], [0.458, 7.939, 12.114], [0.144, 10.117, 7.66], [0.609, 8.67, 5.491], [5.844, 3.1, 6.79], [0.024, 8.908, 8.74], [0.727, 7.261, 6.292], [7.322, 1.73, 5.266], [10.28, 6.493, 11.752], [1.97, 3.242, 12.341], [2.707, 4.83, 10.239], [1.306, 0.767, 5.735], [0.179, 10.134, 6.029], [3.665, 10.213, 12.653], [0.671, 2.4, 7.708], [10.37, 8.974, 17.528], [3.73, 6.478, 6.558], [7.495, 7.1, 5.532], [5.046, 1.338, 9.762], [7.357, 3.101, 6.173], [7.97, 5.354, 17.368], [2.447, 3.724, 19.303], [7.588, 8.979, 22.676], [1.354, 5.512, 18.958], [3.992, 9.648, 14.123], [8.736, 3.729, 23.104], [10.451, 3.715, 19.461], [9.062, 5.48, 21.291], [7.717, 3.728, 19.312], [7.813, 8.94, 17.293], [3.486, 7.225, 23.102], [1.089, 5.476, 21.098], [1.05, 10.728, 23.057], [1.312, 1.96, 18.977], [9.176, 3.729, 17.915], [8.738, 10.727, 23.104], [6.585, 5.477, 18.954], [6.337, 5.481, 21.092], [3.877, 10.744, 17.871], [3.865, 3.714, 17.91], [1.295, 8.98, 18.948], [7.589, 5.479, 22.678], [3.492, 10.732, 23.101], [6.296, 10.73, 23.046], [4.928, 10.731, 21.571], [7.718, 7.228, 19.094], [10.18, 10.729, 21.582], [3.491, 3.729, 23.1], [9.036, 7.458, 15.539], [3.808, 5.479, 21.283], [2.47, 10.724, 19.286], [6.667, 9.001, 14.582], [5.162, 9.066, 17.492], [3.812, 8.98, 21.291], [7.957, 2.128, 17.352], [4.928, 3.731, 21.571], [7.592, 1.978, 22.678], [1.047, 3.73, 23.059], [10.179, 3.73, 21.583], [2.341, 5.478, 22.681], [6.581, 1.988, 18.93], [5.19, 10.76, 19.434], [9.061, 8.982, 21.286], [6.291, 7.23, 23.048], [2.341, 8.979, 22.682], [6.338, 8.978, 21.09], [1.09, 8.982, 21.097], [10.452, 7.196, 19.396], [3.811, 1.982, 21.284], [10.444, 2.029, 17.462], [2.756, 5.421, 17.415], [2.346, 1.979, 22.683], [10.438, 10.773, 19.376], [6.538, 8.976, 18.95], [4.307, 7.231, 15.572], [2.722, 1.975, 17.438], [5.184, 3.707, 19.448], [1.044, 7.233, 23.05], [7.702, 10.729, 19.049], [8.734, 7.232, 23.101], [4.925, 7.229, 21.573], [9.198, 7.117, 17.668], [6.295, 3.732, 23.045], [5.232, 5.351, 17.466], [2.679, 9.07, 17.35], [3.937, 7.218, 17.653], [2.464, 7.259, 19.109], [9.064, 1.979, 21.292], [1.09, 1.978, 21.102], [6.339, 1.978, 21.092], [9.186, 10.854, 17.631], [10.175, 7.232, 21.577], [8.878, 5.988, 12.41], [6.543, 4.138, 15.295], [8.139, 8.949, 15.538], [10.458, 5.433, 17.48], [9.03, 10.441, 15.536], [5.092, 8.269, 14.486], [1.101, 8.92, 15.015], [5.191, 2.014, 17.444], [5.186, 7.215, 19.345]]}, "run_times": ["melt and quench of 2 cells with the learned potential PET-MAD, 64 runs (153 atoms): 1,929 to 5,661 s each on 4 vCPUs (AMD EPYC, Intel Xeon).", "r²SCAN relaxation, 128 runs (153 atoms): 96 to 841 s each on 16 vCPUs (AMD EPYC, Intel Xeon).", "HSE06 single point, 4 runs (153 atoms): 446 to 728 s each on 16 vCPUs (AMD EPYC, Intel Xeon)."]}